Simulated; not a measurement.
{"material": "amorphous Si₇₃C₁₁H₁₁O₅ at 2.249 g/cm³", "family": "covalent amorphous films", "design": {"base": "Si", "second": "O", "second_percent": 5, "third": "H", "third_percent": 11, "fourth": "C", "fourth_percent": 11, "packing": 96}, "nominal_atomic_percent": {"C": 11.0, "H": 11.0, "O": 5.0, "Si": 73.0}, "method": "One cell of this glass, which learned potentials quenched from the melt and DFT then relaxed. One cell's values scatter about the glass's. Springs hindered gas molecules from forming while it was hot, and O from bonding to C or H. The density is an input. So fast a quench leaves far more dangling bonds than a real film has, and the composition may really crystallise or unmix. VASP then calculated the cells in r²SCAN+rVV10 at one k-point, without spin. A cell counts as relaxed if no force is over 0.15 eV/Å. A learned potential proposes how the ions follow a strain or a field, and directions in which it slides are pinned. That can leave one cell's modulus a fifth too high. The moduli are Voigt's averages, an upper bound. Neighbours are counted within 0.4 Å of the sum of their covalent radii but not across four-membered rings, and their means are over the atoms other than hydrogen. The mean bond length averages each kind of bond's median, and leaves out bonds to hydrogen. The formation energy is from the elements' crystals and molecules, whose runs had their own cutoff and k-meshes, with no correction. The electrons' responses are plain r²SCAN's. The spectrum is of independent electrons on a finer mesh, with the empty bands raised by HSE06's shift. The index is at 633 nm, from ε∞ in a finite field, with that spectrum's dispersion. A defect's absorption can pull a cell's index below √ε∞.", "check_against_measurements": {"summary": "Against measurements on deposited films, at their measured densities, this method's mean error, and its root-mean-square error in a change, were: Young's modulus 15% high and 31% (9 cases, and 4 with no value); index 31% high and 76% (10 cases, and 7 with no value); dielectric constant κ 4% low and 23% (13 cases, and 1 with no value). Over amorphous materials of all sorts, they were 1% high and 2% for 50 bond lengths, and 1% high and 13% for 53 coordination numbers. The index did no better than predicting no change. No formation energy or thermal conductivity was compared.", "properties": {"Young's modulus": {"bar": "missed, with an error in a change of 31%, against a bar of 22% and 143% for predicting no change", "least_change_taken_as_resolved": "37%"}, "dielectric constant κ": {"bar": "missed, with an error in a change of 23%, against a bar of 15% and 40% for predicting no change", "least_change_taken_as_resolved": "27%"}, "mean bond length": {"bar": "missed, with an error in a change of 2.7% among films, against a bar of 2% and 22% for predicting no change", "least_change_taken_as_resolved": "4%"}, "mean coordination number": {"bar": "missed, with an error in a change of 13% (15% among films), against a bar of 10% and 69% for predicting no change", "least_change_taken_as_resolved": "17%"}}, "failed": {"refractive index": "an error in a change of 76%, against a bar of 3.5% and 18% for predicting no change"}}, "atoms_in_the_cell": {"C": 12, "H": 12, "O": 6, "Si": 80}, "density_g_per_cm3": 2.249, "youngs_modulus_gpa": 113.555, "mean_coordination": 3.776, "mean_bond_length_angstrom": 2.205, "formation_energy_ev_per_atom": 0.006, "pressure_gpa": -2.073, "bulk_modulus_gpa": 72.771, "shear_modulus_gpa": 45.791, "hse06_gap_between_levels_at_gamma_ev": 0.151, "failures": ["It gave no response to a field. Its gap in r²SCAN is under 0.25 eV, which is too narrow for a finite field."], "structure_from_the_learned_potential": {"cubic_cell_side_angstrom": 12.265, "positions_angstrom": {"C": [[5.673, 5.029, 5.218], [5.825, 4.981, 0.078], [9.623, 4.632, 4.047], [4.478, 7.281, 1.704], [8.749, 5.249, 0.804], [6.956, 3.76, 2.686], [5.556, 8.09, 5.332], [4.005, 4.373, 2.602], [7.498, 6.826, 3.315], [7.999, 9.589, 4.815], [10.481, 7.579, 4.302], [8.103, 6.197, 6.144]], "H": [[2.004, 8.254, 2.504], [9.044, 8.883, 2.378], [6.45, 1.752, 11.154], [9.446, 9.062, 0.209], [11.831, 8.476, 2.091], [8.088, 12.173, 1.679], [2.747, 10.848, 4.79], [9.653, 10.932, 3.147], [5.135, 9.026, 11.971], [3.739, 11.22, 10.141], [0.138, 0.134, 7.503], [10.198, 7.26, 11.904]], "O": [[2.979, 5.262, 0.188], [4.993, 2.429, 4.417], [7.458, 6.554, 10.639], [5.265, 10.853, 4.58], [7.047, 7.584, 0.696], [6.194, 9.233, 2.745]], "Si": [[11.899, 4.852, 11.307], [7.114, 0.098, 2.792], [3.576, 1.577, 4.113], [8.651, 11.244, 4.217], [8.804, 8.259, 3.696], [4.425, 10.715, 8.898], [9.226, 3.221, 8.631], [2.903, 2.77, 7.904], [1.105, 6.63, 7.816], [2.453, 7.808, 10.993], [12.171, 3.276, 5.866], [12.169, 11.97, 2.444], [6.341, 9.639, 9.783], [7.3, 6.143, 12.211], [10.22, 7.181, 8.683], [1.469, 5.959, 0.072], [8.263, 5.159, 2.711], [3.16, 7.477, 3.036], [10.402, 6.101, 0.559], [2.714, 5.245, 3.684], [6.173, 9.486, 4.419], [6.626, 6.654, 4.992], [1.711, 8.318, 6.317], [8.423, 9.4, 6.638], [9.242, 1.945, 10.536], [3.833, 11.399, 3.933], [8.124, 7.337, 7.615], [9.094, 10.441, 12.06], [6.521, 3.403, 0.875], [0.666, 5.496, 2.532], [10.765, 4.994, 9.162], [8.749, 3.237, 5.111], [7.904, 2.221, 3.231], [12.053, 11.149, 4.696], [3.912, 8.649, 0.471], [11.352, 7.165, 2.619], [11.781, 2.051, 2.546], [3.897, 5.439, 5.775], [2.037, 1.849, 9.956], [5.438, 3.903, 3.76], [10.353, 12.102, 0.89], [11.628, 5.367, 6.96], [11.236, 9.268, 9.104], [7.858, 10.837, 8.367], [1.187, 11.992, 6.506], [1.161, 11.904, 10.783], [4.898, 1.779, 0.542], [4.329, 5.494, 1.118], [5.213, 4.564, 10.582], [1.686, 11.998, 0.867], [3.537, 10.759, 1.646], [11.429, 4.006, 3.732], [7.148, 4.548, 6.355], [3.322, 2.675, 2.047], [6.539, 7.306, 9.433], [5.499, 11.87, 1.121], [11.783, 8.808, 5.201], [10.19, 12.086, 5.847], [1.305, 2.093, 1.078], [9.78, 10.945, 9.871], [2.322, 10.19, 7.704], [6.282, 7.709, 2.14], [4.213, 2.386, 10.641], [6.819, 3.87, 8.615], [6.879, 10.963, 11.702], [2.985, 5.201, 7.899], [1.948, 1.918, 5.908], [7.246, 0.673, 10.492], [10.674, 9.946, 6.914], [5.172, 2.195, 8.442], [11.162, 0.574, 11.04], [9.654, 1.921, 1.675], [3.803, 7.702, 5.258], [10.196, 2.137, 6.592], [8.728, 3.393, 0.136], [4.214, 6.442, 9.585], [9.861, 6.037, 5.338], [1.246, 9.668, 9.774], [6.076, 0.099, 8.486], [0.295, 2.609, 11.316]]}}, "structure_relaxed_by_dft": {"cubic_cell_side_angstrom": 12.265, "positions_angstrom": {"C": [[5.674, 5.032, 5.232], [5.833, 4.976, 0.08], [9.607, 4.612, 4.06], [4.491, 7.286, 1.713], [8.756, 5.221, 0.801], [6.951, 3.752, 2.695], [5.6, 8.116, 5.314], [4.021, 4.386, 2.616], [7.505, 6.819, 3.304], [8.017, 9.604, 4.782], [10.492, 7.567, 4.291], [8.12, 6.183, 6.157]], "H": [[2.019, 8.267, 2.53], [9.058, 8.883, 2.349], [6.434, 1.711, 11.14], [9.443, 9.055, 0.223], [11.834, 8.481, 2.076], [8.006, 12.263, 1.551], [2.806, 10.82, 4.843], [9.701, 10.92, 3.123], [5.136, 9.084, 11.99], [3.672, 11.216, 10.161], [0.135, 0.104, 7.546], [10.209, 7.284, 11.918]], "O": [[3.0, 5.261, 0.171], [5.002, 2.431, 4.459], [7.491, 6.538, 10.633], [5.303, 10.881, 4.56], [7.058, 7.58, 0.683], [6.216, 9.249, 2.716]], "Si": [[11.878, 4.879, 11.334], [7.108, 0.111, 2.747], [3.595, 1.58, 4.121], [8.674, 11.252, 4.159], [8.804, 8.258, 3.669], [4.414, 10.726, 8.941], [9.217, 3.19, 8.664], [2.892, 2.759, 7.914], [1.167, 6.523, 7.458], [2.471, 7.845, 11.013], [12.166, 3.237, 5.847], [12.151, 11.948, 2.42], [6.321, 9.61, 9.795], [7.311, 6.128, 12.212], [10.169, 7.229, 8.741], [1.492, 5.953, 0.066], [8.256, 5.143, 2.714], [3.179, 7.487, 3.055], [10.393, 6.11, 0.574], [2.711, 5.264, 3.681], [6.208, 9.513, 4.386], [6.649, 6.651, 4.987], [1.7, 8.39, 6.25], [8.397, 9.422, 6.619], [9.219, 1.892, 10.556], [3.85, 11.41, 3.947], [8.115, 7.355, 7.6], [9.061, 10.428, 12.081], [6.522, 3.39, 0.884], [0.661, 5.45, 2.565], [10.737, 5.022, 9.182], [8.727, 3.214, 5.138], [7.887, 2.208, 3.258], [12.078, 11.164, 4.677], [3.928, 8.676, 0.497], [11.381, 7.156, 2.612], [11.794, 2.021, 2.574], [3.902, 5.471, 5.772], [2.021, 1.869, 9.968], [5.446, 3.905, 3.774], [10.337, 12.102, 0.891], [11.573, 5.291, 6.951], [11.234, 9.3, 9.082], [7.826, 10.793, 8.375], [1.17, 11.993, 6.521], [1.144, 11.931, 10.778], [4.89, 1.777, 0.55], [4.348, 5.492, 1.125], [5.2, 4.565, 10.595], [1.679, 12.043, 0.865], [3.505, 10.779, 1.652], [11.399, 3.982, 3.717], [7.148, 4.537, 6.368], [3.334, 2.688, 2.064], [6.562, 7.285, 9.443], [5.471, 11.866, 1.121], [11.76, 8.848, 5.192], [10.186, 12.081, 5.823], [1.321, 2.155, 1.117], [9.754, 10.913, 9.89], [2.34, 10.214, 7.718], [6.296, 7.711, 2.131], [4.205, 2.379, 10.65], [6.809, 3.874, 8.625], [6.846, 10.935, 11.708], [3.032, 5.179, 7.921], [1.953, 1.916, 5.909], [7.215, 0.632, 10.463], [10.648, 9.935, 6.907], [5.166, 2.184, 8.47], [11.191, 0.614, 11.098], [9.653, 1.901, 1.717], [3.85, 7.717, 5.28], [10.189, 2.119, 6.61], [8.725, 3.346, 0.163], [4.214, 6.459, 9.592], [9.856, 6.029, 5.334], [1.242, 9.706, 9.775], [6.072, 0.086, 8.434], [0.285, 2.645, 11.366]]}}, "run_times": ["melt and quenches on learned NEPs in LAMMPS, and an anneal on PET-MAD-S 1.6, 6 runs (108 to 110 atoms): 5,171 to 7,613 s each on 4 vCPUs (AMD EPYC).", "r²SCAN+rVV10 relaxation in VASP, 6 runs (108 to 110 atoms): 399 to 1,557 s each on 16 vCPUs (AMD EPYC, Intel Xeon).", "a step, with no result, 4 runs: 63 to 5,773 s each on 16 vCPUs (AMD EPYC, Intel Xeon).", "r²SCAN+rVV10 elastic constants in VASP, 6 runs (108 to 110 atoms): 1,373 to 1,902 s each on 16 vCPUs (AMD EPYC, Intel Xeon).", "HSE06 levels in VASP, 4 runs (108 to 110 atoms): 113 to 218 s each on 16 vCPUs (AMD EPYC, Intel Xeon).", "r²SCAN optical spectrum in VASP, 4 runs (108 to 110 atoms): 506 to 1,278 s each on 16 vCPUs (AMD EPYC, Intel Xeon)."]}